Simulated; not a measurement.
{"formula": "BiGaAl2O6", "space_group": "C2/c", "property": "surface energy and band edges", "of": {"face": "(0 0 1)", "termination": "O, with O at 0.10 Å and Al at 0.70 Å beneath it as cut"}, "method": {"name": "r²SCAN on a slab, with HSE06 for the band edges that are marked so", "program": "dft", "known_error": "In our tests on ten faces, ionisation energies were on average 0.4 eV off in HSE06 and 0.8 in r²SCAN, and up to 1.1 and 1.7 too low (MgO), and seven faces' affinities 0.3 and 0.4 eV off on average, and up to 0.9 and 1.2; the surface energy is untested."}, "notes": ["The cut breaks 4.3 Al–O (1.80 Å), 4.3 Bi–O (2.40 Å) and 4.3 Ga–O (1.81 Å) bonds per nm², besides 4.3 Bi–O (3.03 Å) contacts, for the two new faces together.", "The slab is bare and stoichiometric. A learned potential (PET-OMat) chose its cut and starting positions, from which r²SCAN relaxed it, with its middle held. A reconstruction may have been missed.", "The remaining notes are on the crystal's structure and ground state.", "With spin–orbit coupling a gap in r²SCAN is usually too narrow, so it needn't be nearer the real one than the gap without."], "caution": "Some of these results are doubtful; see the notes after them.", "values": {"surface_energy_J_per_m2": 0.96, "ionisation_energy_eV": 6.62, "electron_affinity_eV": 3.39, "ionisation_energy_hse06_eV": 7.19, "electron_affinity_hse06_eV": 3.13, "gap_at_face_eV": 3.22, "tensile_surface_stress_averaged_over_directions_N_per_m": 1.3, "outer_atoms_move_out_from_slab_middle_A": {"O": -0.4}}, "structure": {"cell": {"a": 8.661, "b": 10.683, "c": 6.055, "beta": 116.12}, "sites": [["Bi", "4e", 0, 0.1044, 0.25], ["Ga", "4e", 0, 0.7965, 0.25], ["Al", "8f", 0.1288, 0.4261, 0.1688], ["O", "8f", 0.1003, 0.2671, 0.059], ["O", "8f", 0.1199, 0.4514, 0.4595], ["O", "8f", 0.1317, 0.0782, 0.6875]], "relaxed_in": "r²SCAN", "starting_structure": "a calculated one from the Alexandria database", "slab": {"atoms": 60, "thickness_A": 16.3, "surface_cell": {"a": 6.88, "b": 6.88, "gamma": 101.9}}}, "ground_state": {"method": "r²SCAN", "program": "dft", "energy_above_hull_meV_per_atom": 112, "magnetic_order": "none"}, "notes_on_the_results": {"notes": ["Relaxing forms new Ga–O bonds of 1.87 Å in place of severed ones.", "The surface energy isn't converged with thickness: a thinner slab gives 1.15 J/m².", "The surface stress isn't converged with thickness: a thinner slab gives 1.9 N/m.", "The values leave out spin–orbit coupling, which takes the crystal's gap from 3.22 to 2.74 eV, and can move both band edges.", "The remaining notes are on the crystal's structure and ground state.", "Without spin–orbit coupling, a wide gap in r²SCAN of an oxide of Bi is typically within about 10% of the measured edge of absorption."]}, "run_times": {"this_property": ["The learned potential PET-OMat, first guess at the structure, which DFT may not use (20 atoms): 10 s on 4 vCPUs (AMD EPYC).", "The learned potential PET-OMat, screening and relaxations of candidate slabs, 3 runs (at most 128 atoms): from 3.8 min (1 face) to 11 min (14 faces) on 16 vCPUs (AMD EPYC), summing to 19 min.", "r²SCAN relaxation in a fixed cell, 6 runs (cell with vacuum): from 23 s (40 atoms, 9 k-points, 6 steps) to 40 s (60 atoms, 9 k-points, 8 steps) on 16 vCPUs, summing to 3.0 min.", "r²SCAN single point, 6 runs (cell with vacuum): from 11 s (60 atoms, 8 k-points) to 46 s (60 atoms, 12 k-points) on 16 vCPUs, summing to 2.4 min.", "r²SCAN single point, 6 runs: from 10 s (20 atoms, 48 k-points) to 40 s (60 atoms, 4 k-points, cell with vacuum) on 4 vCPUs, summing to 2.3 min.", "r²SCAN single point with band energies, 3 runs (cell with vacuum): from 19 s (60 atoms, 9 k-points, bands at 20 k-points) to 38 s (100 atoms, 8 k-points, bands at 14 k-points) on 16 vCPUs (AMD EPYC), summing to 77 s.", "r²SCAN single point with band energies, 2 runs (20 atoms, bands at 1 k-point): 6 s (3×3×3 k-mesh) and 15 s (36 k-points) on 4 vCPUs.", "HSE06 single point with band energies (20 atoms, 3×3×3 k-mesh, bands at 5 k-points): 24 s on 16 vCPUs (Intel Xeon).", "HSE06 single point, 3 runs (4 k-points, cell with vacuum): from 33 s (40 atoms) to 2.5 min (60 atoms) on 16 vCPUs (Intel Xeon), summing to 4.0 min.", "Together these used 8.2 vCPU-hours.", "These runs were for 3 cuts of its faces together."]}}